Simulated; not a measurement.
{"formula": "LaCoGe3", "space_group": "I4mm", "property": "surface energy and work function", "of": {"face": "(1 0 1)", "terminations": ["half a plane of La, with Ge at 0.96 Å beneath it as cut", "half a plane of La, with Ge at 1.03 Å beneath it as cut"]}, "method": {"name": "r²SCAN on a slab", "program": "dft", "known_error": "In our r²SCAN tests, work functions were 0.2 eV too low on average and up to 0.7 (37 faces of 16 crystals), and five elements' mean surface energies within 21% of measurement; compounds' are untested."}, "notes": ["The slab has no spin, so any moment that Co would take up at the face is left out.", "The surface stress is rough: in our test on one face of a metal, it went from 0.8 to 1.9 N/m with the mesh and the thickness.", "The cut leaves half of one plane on each side, and a face that ends in a whole plane can have very different values.", "The cut breaks 25.7 La–Ge (3.14 to 3.35 Å), 10.7 La–Co (3.29 to 3.48 Å), 4.3 Co–Ge (2.35 Å) and 4.3 Ge–Ge (2.77 Å) bonds per nm², for the two new faces together.", "The slab's two sides differ, so its energy and stress are their means, and any pair of numbers is in the order of the terminations.", "The slab is bare and stoichiometric. A learned potential (PET-OMat) chose its cut and starting positions, from which r²SCAN relaxed it, with its middle held. A reconstruction may have been missed, and no other thickness was tried."], "structure": {"cell": {"a": 4.342, "c": 9.855}, "sites": [["La", "2a", 0, 0, 0], ["Co", "2a", 0, 0, 0.3341], ["Ge", "2a", 0, 0, 0.5667], ["Ge", "4b", 0, 0.5, 0.2415]], "relaxed_in": "r²SCAN", "starting_structure": "a measured one from the Crystallography Open Database", "slab": {"atoms": 40, "thickness_A": 15.9, "surface_cell": {"a": 5.81, "b": 8.45, "gamma": 107.6}}}, "values": {"mean_surface_energy_J_per_m2": 1.21, "work_function_eV": [2.99, 2.88], "mean_tensile_surface_stress_averaged_over_directions_N_per_m": 1.9, "outer_atoms_move_out_from_slab_middle_A": [{"La": -0.23}, {"La": -0.41}]}, "ground_state": {"method": "r²SCAN", "program": "dft", "energy_above_hull_meV_per_atom": 0, "magnetic_order": "none"}, "notes_on_the_results": {"notes": ["Another cut of this face gives 1.25 J/m², as the mean of its two sides."]}, "run_times": {"this_property": ["The learned potential PET-OMat, first guess at the structure, which DFT may not use (5 atoms): 10 s on 4 vCPUs (AMD EPYC).", "The learned potential PET-OMat, screening and relaxations of candidate slabs, 3 runs (at most 112 atoms): from 31 s (1 face) to 2.6 min (12 faces) on 16 vCPUs (AMD EPYC), summing to 3.8 min.", "r²SCAN relaxation in a fixed cell, 5 runs (cell with vacuum): from 15 s (15 atoms, 81 k-points, 5 steps) to 1.8 min (20 atoms, 81 k-points, 6 steps) on 16 vCPUs (AMD EPYC), summing to 5.3 min.", "r²SCAN single point, 4 runs: from 68 s (30 atoms, 78 k-points, cell with vacuum) to 2.7 min (40 atoms, 70 k-points, cell with vacuum) on 16 vCPUs (AMD EPYC), summing to 7.0 min.", "r²SCAN single point, 5 runs: from 55 s (15 atoms, 169 k-points, cell with vacuum) to 1.8 min (5 atoms, 2,873 k-points) on 4 vCPUs (AMD EPYC), summing to 6.4 min.", "Together these used 4.7 vCPU-hours.", "These runs were for 5 cuts of its faces together."]}}